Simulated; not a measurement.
{"series": "The slip by [0 0 1] on (1 1 0) in bcc crystals", "what_changes": "the crystal", "about": "These values are gathered from the members' own records, and the series may have further members that aren't given here. A pair of members is compared in the methods that have both. The methods disagree on it if two put it in opposite orders, each by more than any stated margin, and it's otherwise too close to tell if one is within that margin. Signs are counted likewise. A percentage is null where the mean size is within the margin. Agreement between methods doesn't show that they're right.", "quantities": [{"quantity": "the highest energy on the straight path, in mJ/m²", "methods_and_checks": [{"for": ["V", "Nb", "Mo", "Ta", "W"], "about": "r²SCAN relaxed a member in our DFT code, with plane waves and PAW, and any other functional is a single point on that structure, scaled to its own volume but for HSE06 and TASK. The energy of slip hasn't been checked against measurements."}, {"for": ["Fe"], "about": "The energy of slip hasn't been checked against measurements."}], "members": [{"member": "V", "r2SCAN": 1335.0, "PBEsol": 1397.0, "RPBE": 1275.0, "LDA": 1401.0}, {"member": "Fe"}, {"member": "Nb", "r2SCAN": 1377.0, "PBEsol": 1458.0, "RPBE": 1317.0, "LDA": 1479.0, "r2SCAN in VASP": 1381.0}, {"member": "Mo", "r2SCAN": 2667.0, "PBEsol": 2617.0, "RPBE": 2416.0, "LDA": 2610.0, "r2SCAN in VASP": 2649.0}, {"member": "Ta", "r2SCAN": 1717.0, "PBEsol": 1713.0, "RPBE": 1590.0, "LDA": 1713.0}, {"member": "W", "r2SCAN": 3638.0, "PBEsol": 3465.0, "RPBE": 3266.0, "LDA": 3431.0}]}]}